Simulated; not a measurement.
{"material": "amorphous Ta₂₆Si₁₁Nb₁₀Te₅₃ oxide", "family": "optical oxide films and glasses", "design": {"base": "Te", "second": "Si", "second_percent": 11, "third": "Nb", "third_percent": 10, "fourth": "Ta", "fourth_percent": 26}, "nominal_atomic_percent": {"Nb": 3.14, "O": 68.55, "Si": 3.46, "Ta": 8.18, "Te": 16.67}, "method": "One cell of this glass, which learned potentials quenched from the melt and DFT then relaxed. One cell's values scatter about the glass's. Springs kept the hot anions from pairing. So fast a quench leaves more disorder than a real glass has, and the composition may really crystallise or unmix. VASP then calculated the cells in r²SCAN+rVV10 at one k-point, without spin. A cell counts as relaxed if no force is over 0.15 eV/Å. A learned potential proposes how the ions follow a strain or a field, and directions in which it slides are pinned. That can leave one cell's modulus a fifth too high. The moduli are Voigt's averages, an upper bound. Neighbours are counted within 1.32 times the cation's usual distance to its three nearest anions, and their means are over the cations. The mean bond length averages each kind of bond's median. The formation energy is from the elements' crystals and molecules, whose runs had their own cutoff and k-meshes, with no correction. The electrons' responses are plain r²SCAN's. The spectrum is of independent electrons on a finer mesh, with the empty bands raised by HSE06's shift. Tauc's line is fitted where α is 30,000 to 200,000 per cm, and no gap is given where it ends well below the cells' lowest transitions. The index is at 633 nm, from ε∞ in a finite field, with that spectrum's dispersion.", "check_against_measurements": {"summary": "Against measurements on dense films and bulk glasses of oxides and oxynitrides, this method's mean error, and its root-mean-square error in a change, were: density 1% low and 5% (45 cases); Young's modulus 18% low and 21% (29 cases); index 1% high and 3% (34 cases); dielectric constant κ 3% low and 37% (76 cases); Tauc gap 13% low and 23% (31 cases, and 1 with no value). Over amorphous materials of all sorts, they were 1% high and 2% for 50 bond lengths, and 1% high and 13% for 53 coordination numbers. No formation energy or thermal conductivity was compared.", "properties": {"density": {"bar": "met", "least_change_taken_as_resolved": "12%"}, "Young's modulus": {"bar": "missed, with an error in a change of 21% (23% among films), against a bar of 11% and 64% for predicting no change", "least_change_taken_as_resolved": "26%"}, "refractive index": {"bar": "missed, with an error in a change of 4.1% among films, against a bar of 3.5% and 19% for predicting no change", "least_change_taken_as_resolved": "7%"}, "dielectric constant κ": {"bar": "missed, with an error in a change of 37% (45% among films), against a bar of 15% and 90% for predicting no change", "least_change_taken_as_resolved": "57%"}, "Tauc gap": {"bar": "missed, with an error in a change of 23%, against a bar of 9% and 39% for predicting no change", "least_change_taken_as_resolved": "26%"}, "mean bond length": {"bar": "missed, with an error in a change of 2.7% among films, against a bar of 2% and 22% for predicting no change", "least_change_taken_as_resolved": "4%"}, "mean coordination number": {"bar": "missed, with an error in a change of 13% (15% among films), against a bar of 10% and 69% for predicting no change", "least_change_taken_as_resolved": "17%"}}}, "atoms_in_the_cell": {"Nb": 4, "O": 70, "Si": 3, "Ta": 8, "Te": 17}, "density_g_per_cm3": 5.603, "youngs_modulus_gpa": 62.333, "mean_coordination": 4.625, "mean_bond_length_angstrom": 1.929, "formation_energy_ev_per_atom": -2.037, "static_dielectric_constant": 19.837, "refractive_index": 2.089, "tauc_gap_ev": 3.895, "bulk_modulus_gpa": 45.85, "shear_modulus_gpa": 24.475, "electronic_dielectric_constant": 4.149, "hse06_gap_between_levels_at_gamma_ev": 4.025, "failures": [], "structure_from_the_learned_potential": {"cubic_cell_side_angstrom": 11.458, "positions_angstrom": {"Nb": [[10.224, 4.69, 7.584], [0.61, 7.341, 9.254], [2.039, 0.872, 2.313], [8.827, 1.777, 8.748]], "O": [[4.837, 2.345, 8.412], [4.729, 9.612, 0.649], [9.542, 5.601, 6.21], [8.229, 7.786, 3.068], [8.193, 2.538, 10.336], [6.604, 4.574, 10.216], [11.179, 3.275, 6.65], [4.81, 10.977, 8.002], [3.996, 1.061, 6.046], [8.181, 9.587, 7.977], [3.122, 10.067, 5.368], [6.549, 9.552, 3.427], [9.953, 10.031, 1.12], [9.576, 9.859, 4.068], [1.414, 2.061, 8.576], [2.921, 3.636, 6.982], [2.639, 10.301, 2.521], [8.496, 5.234, 2.427], [1.734, 4.135, 10.027], [0.643, 8.084, 11.167], [4.811, 7.224, 10.421], [8.654, 3.235, 7.568], [7.276, 3.272, 1.155], [3.625, 4.634, 2.935], [0.66, 9.768, 4.402], [10.474, 0.957, 8.001], [6.628, 0.097, 5.653], [2.184, 0.851, 4.217], [7.52, 9.21, 0.835], [0.62, 1.763, 11.047], [3.143, 5.887, 0.409], [10.798, 0.547, 5.263], [4.385, 7.615, 6.905], [11.155, 4.969, 2.916], [1.437, 7.916, 2.442], [8.637, 3.362, 4.87], [1.983, 11.262, 8.036], [0.2, 5.854, 8.062], [8.81, 5.618, 8.785], [2.018, 7.43, 5.25], [10.197, 8.039, 8.698], [5.839, 7.298, 1.692], [6.651, 1.954, 3.424], [4.594, 0.084, 3.689], [4.037, 4.813, 9.414], [2.513, 0.055, 0.439], [10.333, 7.208, 1.675], [6.598, 4.576, 4.11], [1.004, 2.598, 2.434], [0.244, 10.858, 10.584], [0.295, 0.175, 1.926], [1.56, 4.123, 4.705], [2.422, 6.798, 9.536], [1.279, 8.59, 8.148], [2.959, 10.208, 9.985], [6.53, 9.526, 10.0], [9.613, 2.717, 2.617], [10.585, 9.721, 6.506], [4.888, 3.946, 0.561], [10.473, 3.42, 9.366], [4.055, 5.457, 5.338], [8.818, 11.443, 10.033], [3.232, 1.778, 10.202], [7.944, 11.396, 2.571], [4.06, 8.232, 3.495], [7.307, 0.986, 8.092], [6.129, 2.718, 6.134], [3.455, 2.017, 1.883], [11.174, 5.822, 10.708], [7.532, 7.094, 10.713]], "Si": [[3.475, 0.1, 4.886], [10.766, 10.42, 4.991], [3.64, 6.101, 10.333]], "Ta": [[1.828, 0.564, 9.936], [3.113, 3.226, 8.784], [5.576, 1.102, 7.202], [6.456, 0.143, 3.846], [7.853, 3.41, 2.989], [6.011, 8.277, 0.001], [2.233, 8.795, 3.953], [8.58, 9.648, 2.375]], "Te": [[6.279, 2.873, 11.073], [3.0, 6.478, 6.63], [5.884, 7.722, 3.53], [11.217, 3.246, 3.716], [0.098, 3.777, 10.87], [8.333, 5.412, 10.577], [7.252, 4.195, 5.902], [2.838, 9.631, 0.615], [9.357, 8.409, 7.065], [10.607, 0.302, 0.408], [8.431, 9.613, 9.972], [3.243, 9.811, 8.053], [3.145, 3.943, 1.254], [3.364, 3.738, 4.794], [0.424, 1.505, 6.838], [0.663, 6.71, 1.039], [9.644, 6.417, 3.305]]}}, "structure_relaxed_by_dft": {"cubic_cell_side_angstrom": 11.545, "positions_angstrom": {"Nb": [[10.301, 4.711, 7.685], [0.648, 7.376, 9.32], [2.033, 0.895, 2.307], [8.864, 1.789, 8.821]], "O": [[4.819, 2.375, 8.419], [4.782, 9.697, 0.612], [9.642, 5.622, 6.296], [8.324, 7.856, 3.072], [8.259, 2.563, 10.413], [6.668, 4.594, 10.365], [11.249, 3.278, 6.754], [4.825, 11.104, 8.117], [4.026, 1.034, 6.071], [8.327, 9.693, 8.07], [3.154, 10.14, 5.296], [6.565, 9.61, 3.442], [10.006, 10.136, 1.089], [9.665, 9.962, 4.043], [1.436, 2.04, 8.636], [2.917, 3.703, 7.04], [2.665, 10.399, 2.51], [8.548, 5.285, 2.5], [1.732, 4.131, 10.113], [0.575, 8.17, 11.219], [4.843, 7.286, 10.496], [8.718, 3.263, 7.652], [7.388, 3.281, 1.179], [3.674, 4.624, 2.983], [0.66, 9.879, 4.449], [10.533, 0.979, 8.089], [6.632, 0.089, 5.694], [2.217, 0.866, 4.211], [7.576, 9.271, 0.833], [0.676, 1.784, 11.15], [3.311, 5.864, 0.464], [10.831, 0.527, 5.357], [4.424, 7.749, 6.772], [11.237, 5.019, 2.901], [1.353, 8.075, 2.427], [8.685, 3.363, 4.944], [2.009, 11.305, 8.111], [0.196, 5.863, 8.186], [8.87, 5.647, 8.89], [2.038, 7.484, 5.204], [10.323, 8.104, 8.743], [5.878, 7.386, 1.681], [6.736, 1.95, 3.461], [4.642, 0.117, 3.68], [4.061, 4.822, 9.527], [2.554, 0.055, 0.437], [10.378, 7.237, 1.645], [6.659, 4.562, 4.178], [0.95, 2.6, 2.453], [0.25, 10.974, 10.65], [0.299, 0.148, 1.889], [1.574, 4.152, 4.721], [2.419, 6.809, 9.731], [1.365, 8.579, 8.182], [2.997, 10.302, 10.073], [6.625, 9.585, 10.063], [9.68, 2.763, 2.688], [10.627, 9.726, 6.507], [4.975, 3.88, 0.666], [10.564, 3.456, 9.487], [4.044, 5.504, 5.368], [8.865, 11.533, 10.118], [3.267, 1.799, 10.257], [7.976, 11.454, 2.573], [4.046, 8.31, 3.4], [7.326, 1.025, 8.169], [6.214, 2.711, 6.198], [3.436, 2.023, 1.893], [11.294, 5.854, 10.836], [7.57, 7.11, 10.819]], "Si": [[3.509, 0.104, 4.873], [10.826, 10.492, 5.027], [3.697, 6.122, 10.449]], "Ta": [[1.857, 0.584, 10.013], [3.113, 3.256, 8.841], [5.594, 1.118, 7.245], [6.503, 0.135, 3.875], [7.912, 3.435, 3.05], [6.078, 8.338, 11.519], [2.207, 8.9, 3.935], [8.648, 9.722, 2.364]], "Te": [[6.364, 2.89, 11.213], [3.033, 6.61, 6.609], [5.845, 7.816, 3.513], [11.306, 3.318, 3.733], [0.115, 3.784, 10.977], [8.392, 5.444, 10.677], [7.315, 4.197, 5.972], [2.9, 9.731, 0.626], [9.424, 8.45, 7.158], [10.701, 0.302, 0.396], [8.518, 9.707, 10.049], [3.298, 9.908, 8.168], [3.21, 3.99, 1.285], [3.37, 3.778, 4.862], [0.372, 1.507, 6.904], [0.619, 6.815, 1.007], [9.706, 6.49, 3.303]]}}, "run_times": ["melt and quench on the learned potential PET-MAD-S 1.6 (with VASP's single points, to correct its pressure), 6 runs (98 to 102 atoms): 7,833 to 10,897 s each on 4 vCPUs (AMD EPYC).", "r²SCAN+rVV10 relaxation in VASP, 6 runs (98 to 102 atoms): 299 to 1,505 s each on 16 vCPUs (AMD EPYC, Intel Xeon).", "r²SCAN response to a field in VASP, 4 runs (98 to 102 atoms): 2,024 to 2,932 s each on 16 vCPUs (AMD EPYC).", "r²SCAN+rVV10 force constants in VASP, 4 runs (98 to 102 atoms): 632 to 853 s each on 16 vCPUs (AMD EPYC).", "r²SCAN+rVV10 elastic constants in VASP, 6 runs (98 to 102 atoms): 853 to 1,221 s each on 16 vCPUs (AMD EPYC, Intel Xeon).", "HSE06 levels in VASP, 4 runs (98 to 102 atoms): 233 to 356 s each on 16 vCPUs (AMD EPYC).", "r²SCAN optical spectrum in VASP, 4 runs (98 to 102 atoms): 849 to 983 s each on 16 vCPUs (AMD EPYC)."]}